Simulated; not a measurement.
{"formula": "La3Ni2O6", "space_group": "I4/mmm", "property": "band gap", "method": {"name": "HSE06, without phonons or spin–orbit coupling", "program": "dft", "known_error": "In our tests on 44 magnetic insulators of 3d metals, HSE06 missed the measured gap, mostly an edge of absorption, by 0.7 eV on average, and was usually too wide."}, "notes": ["Whether the gap is direct is judged in the zone of the magnetic cell, which is twice as large as the crystal's primitive cell and folds its bands.", "Excitations within a partly filled d shell can absorb light far below this gap.", "The remaining notes are on the crystal's structure and ground state.", "r²SCAN+U can choose the wrong magnetic order, or give one to a crystal that really has none."], "caution": "The crystal's structure or ground state is in some doubt; see the notes after the results.", "structure": {"cell": {"a": 4.036, "c": 18.999}, "sites": [["La", "2a", 0, 0, 0], ["La", "4e", 0, 0, 0.1834], ["Ni", "4e", 0, 0, 0.4274], ["O", "4d", 0, 0.5, 0.25], ["O", "8g", 0, 0.5, 0.0829]], "relaxed_in": "r²SCAN+U (U = 2.4 eV on Ni)", "starting_structure": "a measured one from the Crystallography Open Database"}, "values": {"band_gap_eV": 2.56, "gap_type": "indirect", "least_direct_gap_eV": 2.74, "sizes_of_the_largest_moments_within_atomic_spheres_μB": {"Ni": 1.42}}, "ground_state": {"method": "r²SCAN+U", "program": "dft", "energy_above_hull_meV_per_atom": 91, "band_gap_eV": 1.58, "magnetic_order": "antiferromagnetic"}, "notes_on_the_results": {"notes": ["HSE06 was started in more than one way, since it can stay in whichever state of an open shell it begins with.", "The run that is given began with a U on the d or f orbitals in its semilocal first stage alone.", "It ends 40 meV per atom below the state that HSE06 reaches from r²SCAN+U's moments alone, on the same structure.", "The remaining notes are on the crystal's structure and ground state.", "The lowest calculated mixture of competing phases rests on the fitted energy of Ni, with which that metal's compounds are usually off by 0.1 eV for each of its atoms, and seldom by over 0.3. Alloys and other metal-rich compounds of Ni are left out in r²SCAN+U, and one of them might lower the mixture."]}, "run_times": {"this_property": ["HSE06 single point with band energies, 3 runs (22 atoms, 36 k-points, bands at 5 k-points, spin-polarised): 11 to 51 min each on 16 vCPUs (Intel Xeon), summing to 75 min.", "PBEsol+U single point (22 atoms, 15 k-points, spin-polarised): 40 s on 4 vCPUs (Intel Xeon).", "PBEsol+U single point (22 atoms, 15 k-points, spin-polarised): 9 s on 16 vCPUs (Intel Xeon).", "HSE06 single point (22 atoms, 36 k-points, spin-polarised): 8.7 min on 16 vCPUs (Intel Xeon).", "PBEsol+U search for the lowest filling of the orbitals (22 atoms, 15 k-points, spin-polarised, light settings): 58 s on 4 vCPUs (Intel Xeon).", "Together these used 23 vCPU-hours."]}}